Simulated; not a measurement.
{"formula": "CaAl2SiO4(OH)4", "space_group": "I4_1/a", "property": "lattice thermal conductivity", "of": {"temperature_K": 600}, "method": {"name": "the phonons' Boltzmann equation with three-phonon, four-phonon and isotope scattering, and wave-like tunnelling between branches, on forces from r²SCAN", "program": "The DFT code, phono3py 4.13 and FourPhonon 1.3, with our own scripts for the force constants", "known_error": "In our tests near 300 K, some in PBEsol, crystals that were too anharmonic for this method or had imaginary modes came out at 0.3 to 4 times the measured value."}, "notes": ["An element's sites are numbered in the order in which the structure lists them.", "Wavevectors q are in the reciprocal axes of the conventional cell.", "The remaining notes are on the crystal's structure and ground state.", "The gap in r²SCAN is typically 20 to 30% too narrow, by our tests."], "caution": "Some of these results are doubtful; see the notes after them.", "values": {"conductivity_W_per_m_K": null}, "structure": {"origin_choice": 2, "cell": {"a": 4.941, "c": 23.204}, "sites": [["Ca", "4a", 0, 0.25, 0.125], ["Al", "8e", 0, 0.25, 0.2846], ["H", "16f", 0.1175, 0.0635, 0.4665], ["Si", "4b", 0, 0.25, 0.625], ["O", "16f", 0.1312, 0.4951, 0.6634], ["O", "16f", 0.1704, 0.061, 0.22]], "relaxed_in": "r²SCAN", "starting_structure": "a measured one from the Crystallography Open Database"}, "ground_state": {"method": "r²SCAN", "program": "dft", "energy_above_hull_meV_per_atom": 4, "magnetic_order": "none"}, "notes_on_the_results": {"notes": ["The conductivity isn't settled, since the calculation gives its phonons a mean width of 29.7% of their frequencies, counting none as over 100%, which is too wide for the method, whose limit is 8%. That width may be the method's error, since the crystal has stiff bonds, with phonons up to 3774 cm⁻¹, and where such bonds swing, as in a molecular ion, this method can overstate four-phonon scattering. Without four-phonon scattering, whose calculated rates are unsure once they are so high, the mean width would be 3.5%. The fitted force constants give no imaginary phonon.", "The solution itself came to 2.88 W/(m K), as a mean over directions. That and the figures below may be far off, and count as no values. In our tests, crystals that were too anharmonic mostly came out at 0.4 to 0.9 times their measured conductivities, but CuI at 4 times. The force constants were fitted to the forces in 46 randomly displaced supercells, with Born charges found by perturbation theory with r²SCAN.", "By direction, the solution came to 3.19 W/(m K) in the plane of a and b, and 2.27 along c.", "The heat capacity is 3.73 MJ/(m³ K). In displacements as large as classical thermal motion's, the cubic forces are 21% of the harmonic ones. The strongest bonds set that figure, which says little of a loosely held atom. Over all the modes, most of which carry little heat, the phonons' widths are on average 29.7% of their frequencies, and would be 3.5% without four-phonon scattering. Four-phonon collisions make 44% of the scattering of those that carry the heat.", "Half of the heat is carried by phonons below 91 cm⁻¹, and nine tenths below 255, in a spectrum that reaches 3774 and whose widest gap runs from 1058 to 3744. Half is carried by free paths of over 7.5 nm, in modes that hold 0.61% of the heat capacity. Half is carried by phonons that are faster than 3.8 km/s, and half by those that live longer than 1.7 ps. These medians follow whichever modes still carry the heat, so more scattering can raise them.", "By frequency, in steps of 50 cm⁻¹ from zero, the shares of the heat are 12, 45, 21, 8, 4, 3 and 3%, with 5% above 350. By branch, counted from the lowest at each wavevector, the first 6 carry 20, 27, 16, 9, 5 and 3%, and the other 90 together 21%.", "These are the 8 modes with the largest shares of the heat on this mesh of 150 wavevectors, each with its number of equivalent wavevectors, its frequency, speed and lifetime, and their joint share: branch 2 at q = (1/5, 0, 1/3), ×8, 66 cm⁻¹, 4.3 km/s, 3.5 ps, 7.5%; branch 3 at q = (0, 0, 1/3), ×2, 39 cm⁻¹, 8.2 km/s, 14 ps, 6.9%; branch 1 at q = (1/5, 0, 1/3), ×8, 64 cm⁻¹, 4.3 km/s, 2.6 ps, 5.7%; branch 2 at q = (1/5, 0, 0), ×4, 68 cm⁻¹, 5.1 km/s, 3.0 ps, 5.4%; branch 1 at q = (1/5, 0, 0), ×4, 62 cm⁻¹, 4.3 km/s, 3.3 ps, 4.0%; branch 2 at q = (1/5, 1/5, 1/3), ×8, 90 cm⁻¹, 4.2 km/s, 2.2 ps, 3.3%; branch 3 at q = (1/5, 0, 0), ×4, 94 cm⁻¹, 5.0 km/s, 1.7 ps, 2.9%; branch 2 at q = (1/5, 0, 2/3), ×8, 74 cm⁻¹, 3.8 km/s, 2.2 ps, 2.8%. The modes nearest Γ also stand for the longer waves that the mesh misses, so their shares, and those of the lowest frequencies, depend on the mesh. The four-phonon rates are sampled at random, so the lifetime and share of a mode that is scattered mostly that way can be far off.", "It would be 50% higher without four-phonon scattering, the same with one isotope of each element, and the same by relaxation times. Tunnelling between modes gives 52% of it, or 1.5 W/(m K), which is left out of the shares of the heat above. Our own correction for the longest sound waves, which phono3py's mesh samples poorly, gives 2% of the conductivity. In grains of 100 nm, whose walls scatter every phonon, it is 2.76 W/(m K), or 96% as much. That includes 1.5 W/(m K) of tunnelling, which was calculated again with the walls' scattering added to the modes' widths. Of the heat in those grains, tunnelling aside, half is carried below 94 cm⁻¹ and nine tenths below 270, and the lowest three branches carry 60%. With tunnelling, the conductivity within such a grain is 3.06 W/(m K) along a, 3.06 along b and 2.15 along c. Tunnelling isn't calculated again for the mean values without four-phonon scattering and with one isotope of each element, but is held at 1.5 W/(m K).", "By the fitted force constants, the lowest optical mode at Γ is 90 cm⁻¹, moving the atoms mostly perpendicular to c, with 62% of its kinetic energy on O (56% on O1), 14% on Si, 12% on Ca and 10% on Al; and the lowest mode of the waves that double the cell, at the zone-boundary point q = (0, 0, 1), is 52 cm⁻¹, moving the atoms mostly perpendicular to c, with 51% of its kinetic energy on O (36% on O1 and 16% on O2), 18% on Ca, 17% on Al and 12% on Si. A mode can be low because its atoms are heavy, so these shares needn't show which atom is held most loosely.", "At 600 K its phonons are strongly damped. Heat then also shifts their frequencies, which is left out, and can change the value by a third or more. The widths and the four-phonon share may be too high, and the conductivity too low, since the crystal has stiff bonds, with phonons up to 3774 cm⁻¹, and where such bonds swing, as in a molecular ion, this method can overstate four-phonon scattering. Hydrogen's zero-point motion is large, and its effect on the force constants is left out. In our test, r²SCAN gave LiH 1.5 times its measured conductivity, and NaH 3 times a pressed pellet's.", "A separate calculation of its harmonic spectrum, by frozen waves, found no imaginary mode at its own wavevectors."]}, "run_times": {"this_property": ["Drawing of randomly displaced supercells: 2 s on 4 vCPUs (AMD EPYC).", "r²SCAN single point, 50 runs: from 6 s (96 atoms, 4 k-points) to 24 s (160 atoms, 2×2×2 k-mesh) on 16 vCPUs (AMD EPYC), summing to 9.0 min.", "r²SCAN DFPT permittivity and Born charges with their ground state (32 atoms, 49 k-points, further k-points of its own for the field's response): 10 s on 16 vCPUs (AMD EPYC).", "phono3py and FourPhonon, phonon Boltzmann transport with three-phonon scattering and randomly sampled four-phonon processes, after a fit of force constants to given forces (32 atoms, 150 three-phonon q-points): 7.6 min on 16 vCPUs (AMD EPYC).", "Together these used 4.5 vCPU-hours."]}}